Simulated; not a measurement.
{"formula": "Ta2Ni2Ir", "space_group": "P4/mbm", "property": "optical response and colour of a metal", "method": {"name": "r²SCAN", "program": "dft", "known_error": "In our tests on 21 metals, its reflectance near 633 nm missed the measured one by 4 percentage points in the median, but by 19 to 28 in copper, TiN and AuAl₂, and in an earlier test by 38 in VN."}, "notes": ["The spectrum is that of independent particles, without local fields or spin–orbit coupling. The free electrons' damping isn't calculated, but taken as 0.1 eV. The transitions between bands are smeared by 0.1 eV, and their lifetimes, which would smooth peaks and dips, are left out.", "A reflectance is a flat surface's at normal incidence, and the colour is that of its mirror reflection in daylight. They and ε are means over polarisations. The film is free-standing and has that mean ε, and the sunlight is AM1.5G. The sphere is far smaller than the wavelength, and a value for a range is a mean over photon energy. The dip is the lowest clear local minimum from 390 to 750 nm, and its place is only rough.", "The lowest plasmon is taken as the first energy at which ε₁ rises through zero with an ε₂ under 2, or under 5 if that zero is sharp. The strongest peak of energy loss can lie far higher. Over 8 eV ε₁ often grazes zero, so the plasmon can be many eV wide, and another zero could have counted. Its energy hasn't been tested against measurement."], "structure": {"cell": {"a": 6.708, "c": 3.107}, "sites": [["Ta", "4g", 0.1767, 0.6767, 0], ["Ni", "4h", 0.3759, 0.8759, 0.5], ["Ir", "2b", 0, 0, 0.5]], "relaxed_in": "r²SCAN", "starting_structure": "a calculated one from the Alexandria database"}, "values": {"unscreened_plasma_energy_of_free_electrons_eV": 3.45, "least_unscreened_plasma_energy_over_polarisations_eV": 2.53, "polarisation_of_plasmon_and_onset": "along c", "lowest_plasmon_eV": 20.51, "interband_onset_eV": null, "reflectance_percent": {"450 nm": 50, "550 nm": 50, "633 nm": 51, "650 nm": 52}, "permittivity_at_633_nm": {"ε1": 13, "ε2": 19}, "dip_in_reflectance": {"wavelength_nm": 520, "reflectance_percent": 49}, "interband_ε2": {"0.5 eV": 29, "0.75 eV": 26, "1 eV": 29, "1.25 eV": 30, "1.5 eV": 28, "2 eV": 19, "3 eV": 27, "5 eV": 13}, "colour_CIELAB": {"L*": 76, "a*": 2, "b*": -1, "C*": 2}, "sunlight_absorbed_by_an_opaque_piece_percent": 46, "daylight_through_a_10_nm_film_percent": 20, "width_of_hyperbolic_range_eV": 0.0, "absorption_of_a_small_sphere_in_water_um2_per_um3": {"400 to 700 nm": 8.0, "700 to 1350 nm": 3.6}, "mean_interband_ε2_from_800_to_2500_nm": 29}, "ground_state": {"method": "r²SCAN", "program": "dft", "energy_above_hull_meV_per_atom": 21, "magnetic_order": "none"}, "notes_on_the_results": {"notes": ["The free electrons' plasma energy is 3.45 eV (2.5 across c and 4.8 along c). The plasmon is given for light polarised along c, where the crystal conducts best. That polarisation's ε₁ first rises through zero at 0.87 eV, but with an ε₂ of 35 that is too damped to count as a plasmon. The lowest zero that is sharp, or has little loss, is the plasmon at 20.51 eV.", "Up to 8 eV, the mean ε₂ of the transitions between bands has local peaks of 30 at 1.3 eV and 27 at 3.0 eV. For light polarised along c, the ε₂ of the transitions between bands is already over 1 at 0.3 eV, the lowest energy that is looked at, so no onset is given. A clear window, in which it stays under 1 just above the plasmon, is looked for only where the plasmon lies under 5 eV.", "At 633 nm, by axis, ε is 21 + 19i across c and −2.8 + 17i along c. Depending on the polarisation, it reflects 50% across c and 55% along c, a contrast of 5 points.", "The absorption of a small sphere of it in water has no strong, clear peak between 0.5 and 5 eV, but rises to 40 μm² per μm³ by 5 eV. The sphere's plasmon needs ε₁ near −3.5 and a small ε₂.", "From 1.44 eV to 2.02 eV, ε₁ is negative for one polarisation and positive for another, and that is the widest of several such stretches. But to count as hyperbolic it has to be larger in size than ε₂ in both, and no such range is 0.05 eV wide. Within that stretch it comes nearest at 1.60 eV, where ε is 15 + 19i across c and −11 + 32i along c."]}, "run_times": {"this_property": ["r²SCAN single point with independent-particle optics (10 atoms, 448 k-points, 112-point k-mesh for the optics, 176 bands, k·p interpolation between the k-points): 94 s on 4 vCPUs (AMD EPYC)."]}}